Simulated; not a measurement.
{"material": "TaNi₃ on ZnTe(110)", "family": "metallic compounds on III–V and II–VI semiconductors", "design": {"semiconductor": "ZnTe", "face": "(110)", "contact": "TaNi3"}, "name": "TaNi₃ on ZnTe(110)", "semiconductor": "ZnTe", "semiconductor_face": "(110)", "contact": "TaNi3", "contact_structure": "relaxed from COD 1522612", "contact_space_group": "I4/mmm", "spin": "none, so any magnetic order is left out", "terminating_element": null, "segregated_element": null, "method": "Periodic cells of alternating semiconductor and contact, each with two interfaces and its own orientation of the contact, which takes the strain. The learned potential PET-MAD chose each cell's endings and arrangement. Our DFT code then relaxed all but the semiconductor's middle in r²SCAN (PAW, 480 eV). A barrier joins r²SCAN's Fermi level to the bulk's HSE06 band edges through the electrostatic potential in that middle, with spin–orbit coupling in the valence edge. It and the interface energy are means of the cell's two interfaces. The interface energy is against the bulk semiconductor and the strained contact, whose strain energy is the learned potential's, at the chemical potentials given, which are in the middle of any range that is left free, and against the pure element for any added atoms. That with no reservoir has each cell at the potentials that favour it least, of those that the two crystals allow. A relaxation has settled once its forces are under 0.12 eV/Å and the next step promises under 0.03 eV, or once they are under 0.35 eV/Å and two steps have gained under 0.03 eV.", "check_against_measurements": {"summary": "This method failed its comparison with measurements on such contacts. Against 47 published barriers of cleanly laid contacts on III–V crystals, nearly all pure metals and two on an antimony-covered face, it was 0.30 eV off (root mean square), and 0.19 eV too low on average. The difference between two contacts on one crystal was 0.22 eV off, which is worse than the 0.17 eV of predicting none, though the difference between two semiconductors under one metal did beat that. These compounds, the ordered alloys and interface energies are unchecked. So these values are this method's, and aren't known to be a real contact's.", "properties": {}}, "notes": ["every interface is clean and at 0 K; the search lets the outer 3 to 4 Å of each crystal mix, which for a reactive metal can take up most or all of the contact, as that may be only 11 Å thick", "the search is short and can miss the lowest arrangement, and the barriers have no image lowering or band bending", "the k-mesh is shifted to leave out the zone's centre, so states at a band's very edge aren't sampled; a negative barrier means that the Fermi level lies in the band, and its size is rough", "VASP supplied the band edges' small steps from the k-mesh to the true extrema, and the spin–orbit shift", "the comparison with measurements above has no II–VI crystal; in a separate one, electron barriers on ZnS, ZnTe and CdTe were nearly 0.4 eV too low"], "caution": "Some of these results are doubtful; see the notes after them.", "electron_barrier_eV": 0.85, "hole_barrier_eV": 1.1, "hse06_band_gap_eV": 1.96, "interface_energy_J_per_m2": 1.3, "interface_energy_with_no_reservoir_J_per_m2": 1.58, "values_are": "means over the cells", "cells_without_a_result": 0, "barrier_standard_error_eV": 0.07, "barrier_standard_error_is": "from the 0.14 eV by which such a contact's cells usually scatter", "chemical_potentials_against_the_elements_eV": {"Zn": -0.57, "Te": -0.57, "Ta": -0.68, "Ni": -0.23}, "cells": [{"contact_face": "(001)", "contact_strains_percent": [4.0, -1.9], "area_angstrom2": 79.3, "formula": "Ni66Ta18Te43Zn41", "electron_barrier_eV": 0.7, "hole_barrier_eV": 1.26, "interface_energy_J_per_m2": 1.12, "rough_electron_barriers_at_the_semiconductors_upper_and_lower_faces_from_the_field_in_its_middle_eV": [0.76, 0.63], "k_mesh": [4, 4, 1], "largest_force_eV_per_angstrom": 0.038, "relaxation_settled": true, "thickest_mixed_layer_angstrom": 0.0, "contact_atoms": 84, "contact_atoms_over_3.6_angstrom_from_the_semiconductors": 50, "structure_from_the_learned_potential": {"lattice_angstrom": [[4.324, 6.115, 0.0], [-8.647, 6.115, 0.0], [1.732, 2.563, 43.206]], "species": ["Ta", "Ta", "Ta", "Ta", "Ta", "Ni", "Ta", "Ni", "Ni", "Ni", "Ni", "Ni", "Ni", "Ni", "Ni", "Ni", "Ni", "Ni", "Ni", "Ni", "Ni", "Ni", "Ni", "Ni", "Zn", "Zn", "Te", "Zn", "Te", "Te", "Zn", "Te", "Te", "Te", "Zn", "Zn", "Te", "Te", "Zn", "Te", "Zn", "Zn", "Te", "Zn", "Te", "Te", "Zn", "Zn", "Te", "Te", "Te", "Zn", "Zn", "Zn", "Te", "Te", "Te", "Zn", "Zn", "Zn", "Te", "Te", "Te", "Zn", "Zn", "Zn", "Te", "Te", "Te", "Zn", "Zn", "Zn", "Te", "Te", "Te", "Zn", "Zn", "Zn", "Te", "Te", "Te", "Zn", "Zn", "Zn", "Te", "Zn", "Zn", "Zn", "Te", "Te", "Zn", "Zn", "Te", "Zn", "Te", "Te", "Zn", "Te", "Zn", "Zn", "Te", "Te", "Te", "Te", "Te", "Zn", "Zn", "Te", "Ni", "Ni", "Ni", "Ni", "Ni", "Ni", "Ni", "Ni", "Ni", "Ni", "Ni", "Ni", "Ni", "Ni", "Ni", "Ni", "Ni", "Ni", "Ta", "Ta", "Ta", "Ta", "Ta", "Ta", "Ni", "Ni", "Ni", "Ni", "Ni", "Ni", "Ni", "Ni", "Ni", "Ni", "Ni", "Ni", "Ni", "Ni", "Ni", "Ni", "Ni", "Ni", "Ta", "Ta", "Ta", "Ta", "Ta", "Ta", "Ni", "Ni", "Ni", "Ni", "Ni", "Ni", "Ni", "Ni", "Ni", "Ni", "Ni", "Ni"], "cartesian_positions_angstrom": [[-1.95, 5.502, -17.858], [0.22, 8.559, -17.858], [-2.654, 10.613, -17.86], [3.107, 6.524, -17.855], [0.953, 3.458, -17.856], [-4.456, 4.999, -17.84], [-4.82, 7.553, -17.845], [-5.181, 10.113, -17.824], [0.592, 5.987, -17.813], [-1.598, 2.956, -17.797], [-7.324, 7.027, -17.786], [-2.309, 8.063, -17.776], [-0.145, 1.942, -16.106], [-0.914, 7.055, -16.088], [-3.721, 9.106, -16.068], [-6.24, 8.594, -16.058], [-1.216, 9.589, -16.06], [-2.993, 3.939, -16.056], [1.653, 7.526, -16.053], [-5.901, 6.055, -16.051], [-0.542, 4.398, -16.049], [-4.054, 11.685, -16.04], [-3.378, 6.549, -16.039], [2.072, 4.978, -16.027], [-7.381, 7.178, -14.412], [-2.302, 8.15, -14.406], [0.423, 5.92, -14.38], [-1.554, 2.827, -14.365], [-4.43, 4.967, -14.286], [-4.937, 10.244, -14.176], [-4.443, 12.073, -11.901], [-1.982, 1.756, -11.888], [-6.58, 7.489, -11.883], [-2.206, 7.67, -11.835], [-4.351, 6.112, -11.786], [0.114, 6.448, -11.718], [0.067, 4.685, -9.77], [-4.395, 10.625, -9.729], [2.096, 2.999, -9.727], [-4.315, 4.55, -9.708], [-2.185, 9.204, -9.661], [-2.077, 3.153, -9.657], [-6.513, 7.612, -7.576], [-4.344, 12.199, -7.562], [-2.134, 1.554, -7.575], [-2.163, 7.628, -7.563], [-4.332, 6.11, -7.547], [0.03, 6.14, -7.534], [-4.324, 4.586, -5.405], [-4.324, 10.701, -5.405], [0.0, 4.586, -5.405], [-2.162, 9.172, -5.405], [-6.486, 9.172, -5.405], [-2.162, 3.057, -5.405], [-2.162, 7.643, -3.243], [-6.486, 7.643, -3.243], [-2.162, 1.529, -3.243], [-4.324, 6.115, -3.243], [-8.647, 6.115, -3.243], [0.0, 6.115, -3.243], [-4.324, 4.586, -1.081], [-4.324, 10.701, -1.081], [0.0, 4.586, -1.081], [-2.162, 9.172, -1.081], [-6.486, 9.172, -1.081], [-2.162, 3.057, -1.081], [-2.162, 7.643, 1.081], [-6.486, 7.643, 1.081], [-2.162, 1.529, 1.081], [-4.324, 6.115, 1.081], [-8.647, 6.115, 1.081], [0.0, 6.115, 1.081], [-4.324, 4.586, 3.243], [-4.324, 10.701, 3.243], [0.0, 4.586, 3.243], [-2.162, 9.172, 3.243], [-6.486, 9.172, 3.243], [-2.162, 3.057, 3.243], [-2.162, 7.643, 5.405], [-6.486, 7.643, 5.405], [-2.162, 1.529, 5.405], [-4.324, 6.115, 5.405], [-8.647, 6.115, 5.405], [0.0, 6.115, 5.405], [-4.311, 10.685, 7.518], [-6.473, 9.178, 7.536], [-2.158, 3.059, 7.566], [-2.168, 9.138, 7.57], [0.014, 4.589, 7.586], [-4.343, 4.562, 7.588], [-8.61, 6.156, 9.589], [0.034, 6.156, 9.705], [-6.469, 7.67, 9.731], [-4.368, 6.075, 9.743], [-2.189, 7.553, 9.729], [-2.126, 1.558, 9.778], [2.23, 3.391, 11.59], [-4.197, 10.784, 11.705], [-2.135, 3.193, 11.837], [-2.247, 9.057, 11.851], [-4.416, 4.497, 11.944], [0.015, 4.731, 11.966], [-2.561, 7.595, 14.371], [-2.107, 2.444, 14.5], [-7.643, 6.521, 14.512], [0.127, 5.531, 14.539], [-4.858, 4.61, 14.562], [-5.757, 9.577, 14.564], [-4.526, 11.128, 16.203], [-1.611, 9.122, 16.217], [-4.13, 8.568, 16.218], [-0.945, 4.012, 16.232], [1.201, 7.029, 16.237], [-3.776, 6.052, 16.239], [-1.258, 6.541, 16.242], [-0.565, 1.443, 16.25], [-3.482, 3.524, 16.257], [1.523, 4.533, 16.277], [-6.275, 5.504, 16.28], [-6.698, 8.054, 16.29], [0.139, 5.534, 17.975], [-4.881, 4.5, 17.978], [-5.592, 9.595, 17.978], [-7.782, 6.542, 17.991], [-2.723, 7.577, 18.006], [-2.007, 2.457, 18.014], [-2.369, 5.02, 18.048], [-3.081, 10.104, 18.045], [-0.21, 8.077, 18.054], [2.671, 6.031, 18.052], [-5.224, 7.044, 18.063], [0.494, 2.985, 18.064], [-0.568, 1.443, 19.864], [-6.331, 5.522, 19.851], [-3.448, 3.485, 19.863], [1.597, 4.504, 19.849], [-4.167, 8.584, 19.863], [-1.288, 6.544, 19.864], [-4.528, 11.126, 19.863], [-1.648, 9.092, 19.875], [1.234, 7.049, 19.872], [-6.69, 8.072, 19.863], [-3.805, 6.029, 19.879], [-0.931, 3.997, 19.877], [2.679, 6.031, 21.696], [-3.088, 10.112, 21.696], [-0.205, 8.071, 21.7], [0.515, 2.975, 21.693], [-5.248, 7.054, 21.694], [-2.367, 5.012, 21.702], [0.157, 5.52, 21.701], [-5.612, 9.601, 21.698], [-2.727, 7.563, 21.702], [-2.011, 2.464, 21.702], [-7.768, 6.541, 21.696], [-4.89, 4.504, 21.702], [1.234, 7.047, 23.529], [-4.528, 11.124, 23.523], [-1.648, 9.093, 23.527], [-0.927, 3.989, 23.527], [-6.692, 8.071, 23.52], [-3.812, 6.03, 23.525], [1.597, 4.499, 23.545], [-4.168, 8.583, 23.532], [-1.287, 6.538, 23.533], [-0.566, 1.443, 23.529], [-6.331, 5.525, 23.54], [-3.451, 3.479, 23.548]]}, "structure_relaxed_in_r2scan": {"lattice_angstrom": [[4.324, 6.115, 0.0], [-8.647, 6.115, 0.0], [1.736, 2.563, 43.231]], "species": ["Ta", "Ta", "Ta", "Ta", "Ta", "Ni", "Ta", "Ni", "Ni", "Ni", "Ni", "Ni", "Ni", "Ni", "Ni", "Ni", "Ni", "Ni", "Ni", "Ni", "Ni", "Ni", "Ni", "Ni", "Zn", "Zn", "Te", "Zn", "Te", "Te", "Zn", "Te", "Te", "Te", "Zn", "Zn", "Te", "Te", "Zn", "Te", "Zn", "Zn", "Te", "Zn", "Te", "Te", "Zn", "Zn", "Te", "Te", "Te", "Zn", "Zn", "Zn", "Te", "Te", "Te", "Zn", "Zn", "Zn", "Te", "Te", "Te", "Zn", "Zn", "Zn", "Te", "Te", "Te", "Zn", "Zn", "Zn", "Te", "Te", "Te", "Zn", "Zn", "Zn", "Te", "Te", "Te", "Zn", "Zn", "Zn", "Te", "Zn", "Zn", "Zn", "Te", "Te", "Zn", "Zn", "Te", "Zn", "Te", "Te", "Zn", "Te", "Zn", "Zn", "Te", "Te", "Te", "Te", "Te", "Zn", "Zn", "Te", "Ni", "Ni", "Ni", "Ni", "Ni", "Ni", "Ni", "Ni", "Ni", "Ni", "Ni", "Ni", "Ni", "Ni", "Ni", "Ni", "Ni", "Ni", "Ta", "Ta", "Ta", "Ta", "Ta", "Ta", "Ni", "Ni", "Ni", "Ni", "Ni", "Ni", "Ni", "Ni", "Ni", "Ni", "Ni", "Ni", "Ni", "Ni", "Ni", "Ni", "Ni", "Ni", "Ta", "Ta", "Ta", "Ta", "Ta", "Ta", "Ni", "Ni", "Ni", "Ni", "Ni", "Ni", "Ni", "Ni", "Ni", "Ni", "Ni", "Ni"], "cartesian_positions_angstrom": [[-1.951, 5.503, -17.869], [0.216, 8.559, -17.867], [-2.657, 10.614, -17.867], [3.111, 6.533, -17.851], [0.947, 3.452, -17.856], [-4.458, 5.0, -17.829], [-4.816, 7.554, -17.852], [-5.183, 10.12, -17.801], [0.593, 5.982, -17.793], [-1.604, 2.957, -17.771], [-7.321, 7.03, -17.763], [-2.312, 8.064, -17.757], [-0.142, 1.947, -16.092], [-0.906, 7.05, -16.087], [-3.731, 9.118, -16.057], [-6.225, 8.616, -16.05], [-1.203, 9.612, -16.052], [-3.022, 3.966, -16.048], [1.635, 7.516, -16.047], [-5.874, 6.038, -16.052], [-0.542, 4.418, -16.035], [-4.053, 11.681, -16.02], [-3.391, 6.528, -16.036], [2.075, 4.989, -15.995], [-7.353, 7.19, -14.424], [-2.31, 8.129, -14.418], [0.408, 5.942, -14.375], [-1.562, 2.818, -14.376], [-4.44, 4.988, -14.27], [-4.925, 10.242, -14.171], [-4.463, 12.052, -11.934], [-1.985, 1.759, -11.888], [-6.59, 7.458, -11.874], [-2.207, 7.664, -11.835], [-4.349, 6.099, -11.793], [0.121, 6.449, -11.729], [0.071, 4.684, -9.759], [-4.406, 10.616, -9.726], [2.085, 2.977, -9.748], [-4.314, 4.545, -9.688], [-2.191, 9.202, -9.688], [-2.072, 3.147, -9.672], [-6.514, 7.612, -7.562], [-4.346, 12.193, -7.584], [-2.131, 1.556, -7.563], [-2.163, 7.635, -7.558], [-4.331, 6.113, -7.563], [0.03, 6.141, -7.551], [-4.324, 4.586, -5.405], [-4.324, 10.701, -5.405], [0.0, 4.586, -5.405], [-2.162, 9.172, -5.405], [-6.486, 9.172, -5.405], [-2.162, 3.057, -5.405], [-2.162, 7.643, -3.243], [-6.486, 7.643, -3.243], [-2.162, 1.529, -3.243], [-4.324, 6.115, -3.243], [-8.647, 6.115, -3.243], [0.0, 6.115, -3.243], [-4.324, 4.586, -1.081], [-4.324, 10.701, -1.081], [0.0, 4.586, -1.081], [-2.162, 9.172, -1.081], [-6.486, 9.172, -1.081], [-2.162, 3.057, -1.081], [-2.162, 7.643, 1.081], [-6.486, 7.643, 1.081], [-2.162, 1.529, 1.081], [-4.324, 6.115, 1.081], [-8.647, 6.115, 1.081], [0.0, 6.115, 1.081], [-4.324, 4.586, 3.243], [-4.324, 10.701, 3.243], [0.0, 4.586, 3.243], [-2.162, 9.172, 3.243], [-6.486, 9.172, 3.243], [-2.162, 3.057, 3.243], [-2.162, 7.643, 5.405], [-6.486, 7.643, 5.405], [-2.162, 1.529, 5.405], [-4.324, 6.115, 5.405], [-8.647, 6.115, 5.405], [0.0, 6.115, 5.405], [-4.31, 10.69, 7.503], [-6.473, 9.179, 7.558], [-2.159, 3.064, 7.583], [-2.17, 9.138, 7.592], [0.015, 4.596, 7.578], [-4.344, 4.568, 7.581], [-8.606, 6.141, 9.602], [0.034, 6.156, 9.726], [-6.481, 7.673, 9.727], [-4.385, 6.07, 9.769], [-2.194, 7.546, 9.722], [-2.122, 1.558, 9.76], [2.215, 3.375, 11.634], [-4.22, 10.779, 11.702], [-2.14, 3.191, 11.847], [-2.268, 9.059, 11.866], [-4.428, 4.492, 11.94], [0.009, 4.737, 11.963], [-2.557, 7.583, 14.367], [-2.117, 2.464, 14.489], [-7.616, 6.494, 14.512], [0.131, 5.509, 14.55], [-4.859, 4.605, 14.565], [-5.771, 9.609, 14.546], [-4.52, 11.129, 16.19], [-1.627, 9.103, 16.206], [-4.138, 8.573, 16.192], [-0.952, 3.985, 16.225], [1.224, 7.045, 16.225], [-3.768, 6.072, 16.228], [-1.267, 6.547, 16.233], [-0.554, 1.446, 16.222], [-3.47, 3.513, 16.252], [1.541, 4.524, 16.272], [-6.282, 5.511, 16.27], [-6.691, 8.057, 16.255], [0.142, 5.531, 17.957], [-4.878, 4.498, 17.961], [-5.59, 9.595, 17.957], [-7.781, 6.543, 17.967], [-2.723, 7.577, 17.982], [-2.007, 2.458, 17.994], [-2.366, 5.017, 18.04], [-3.081, 10.106, 18.035], [-0.208, 8.074, 18.044], [2.677, 6.032, 18.042], [-5.228, 7.05, 18.051], [0.504, 2.981, 18.051], [-0.566, 1.444, 19.85], [-6.329, 5.52, 19.844], [-3.446, 3.484, 19.856], [1.596, 4.505, 19.842], [-4.164, 8.582, 19.85], [-1.287, 6.545, 19.854], [-4.526, 11.126, 19.86], [-1.646, 9.091, 19.872], [1.235, 7.049, 19.87], [-6.688, 8.071, 19.861], [-3.804, 6.03, 19.876], [-0.929, 3.997, 19.874], [2.68, 6.029, 21.7], [-3.087, 10.115, 21.698], [-0.203, 8.07, 21.706], [0.517, 2.974, 21.695], [-5.25, 7.052, 21.7], [-2.366, 5.01, 21.708], [0.159, 5.52, 21.708], [-5.61, 9.601, 21.702], [-2.726, 7.564, 21.709], [-2.006, 2.461, 21.711], [-7.77, 6.544, 21.704], [-4.889, 4.503, 21.709], [1.239, 7.047, 23.546], [-4.526, 11.127, 23.543], [-1.647, 9.096, 23.539], [-0.922, 3.988, 23.545], [-6.692, 8.072, 23.538], [-3.812, 6.031, 23.539], [1.6, 4.5, 23.569], [-4.167, 8.586, 23.556], [-1.287, 6.537, 23.558], [-0.562, 1.443, 23.563], [-6.333, 5.529, 23.565], [-3.446, 3.477, 23.573]]}}, {"contact_face": "(100)", "contact_strains_percent": [1.0, -1.9], "area_angstrom2": 79.3, "formula": "Ni72Ta24Te42Zn37", "electron_barrier_eV": 0.92, "hole_barrier_eV": 1.04, "interface_energy_J_per_m2": 1.4, "k_mesh": [4, 4, 1], "largest_force_eV_per_angstrom": 0.045, "relaxation_settled": true, "thickest_mixed_layer_angstrom": 0.0, "contact_atoms": 96, "contact_atoms_over_3.6_angstrom_from_the_semiconductors": 68, "structure_from_the_learned_potential": {"lattice_angstrom": [[4.324, 6.115, 0.0], [-8.647, 6.115, 0.0], [-1.309, 1.093, 43.878]], "species": ["Ni", "Ta", "Ni", "Ni", "Ni", "Ni", "Ni", "Ni", "Ni", "Ta", "Ni", "Ta", "Ni", "Ni", "Ta", "Ni", "Ni", "Ta", "Ni", "Ta", "Ni", "Ni", "Ni", "Ni", "Te", "Zn", "Te", "Te", "Te", "Zn", "Te", "Zn", "Te", "Te", "Zn", "Zn", "Te", "Te", "Te", "Zn", "Zn", "Zn", "Te", "Te", "Te", "Zn", "Zn", "Zn", "Te", "Te", "Te", "Zn", "Zn", "Zn", "Te", "Te", "Te", "Zn", "Zn", "Zn", "Te", "Te", "Te", "Zn", "Zn", "Zn", "Te", "Te", "Te", "Zn", "Zn", "Zn", "Te", "Te", "Te", "Zn", "Zn", "Zn", "Zn", "Zn", "Te", "Te", "Zn", "Te", "Te", "Zn", "Zn", "Te", "Zn", "Te", "Zn", "Zn", "Te", "Te", "Zn", "Te", "Te", "Zn", "Te", "Te", "Te", "Te", "Zn", "Ta", "Ni", "Ni", "Ta", "Ni", "Ni", "Ni", "Ni", "Ni", "Ta", "Ni", "Ni", "Ni", "Ni", "Ni", "Ni", "Ni", "Ta", "Ni", "Ni", "Ta", "Ta", "Ni", "Ni", "Ni", "Ni", "Ni", "Ni", "Ni", "Ni", "Ta", "Ta", "Ta", "Ni", "Ni", "Ni", "Ni", "Ni", "Ni", "Ni", "Ni", "Ni", "Ta", "Ta", "Ta", "Ni", "Ni", "Ni", "Ni", "Ni", "Ni", "Ni", "Ni", "Ni", "Ta", "Ta", "Ta", "Ni", "Ni", "Ni", "Ni", "Ni", "Ni", "Ni", "Ni", "Ni", "Ta", "Ta", "Ta", "Ni", "Ni", "Ni"], "cartesian_positions_angstrom": [[-4.999, 4.295, -16.129], [-2.81, 7.391, -16.09], [-2.478, 4.81, -16.078], [-5.359, 6.863, -16.064], [-0.282, 7.912, -16.068], [0.405, 2.774, -16.01], [-3.172, 9.947, -16.038], [2.593, 5.874, -15.997], [-2.123, 2.3, -16.012], [0.018, 5.36, -15.991], [-7.852, 6.335, -15.99], [-5.677, 9.422, -15.94], [-3.918, 5.81, -14.394], [-1.698, 8.933, -14.285], [-6.323, 5.278, -14.265], [1.435, 4.37, -14.233], [-6.796, 7.832, -14.247], [-3.614, 3.367, -14.266], [1.11, 6.902, -14.246], [-0.668, 1.272, -14.23], [-1.084, 3.805, -14.238], [-1.442, 6.373, -14.228], [-4.574, 10.983, -14.164], [-4.156, 8.324, -14.145], [-5.789, 9.401, -12.556], [-0.008, 5.38, -12.543], [-2.331, 7.779, -12.169], [-7.637, 6.438, -12.166], [-2.277, 2.22, -12.144], [-4.225, 5.444, -12.146], [-0.003, 4.703, -9.865], [-2.199, 9.146, -9.77], [-4.376, 4.618, -9.675], [-4.29, 10.71, -9.58], [-2.148, 3.209, -9.58], [2.166, 3.288, -9.536], [-2.145, 7.637, -7.603], [-6.507, 7.654, -7.593], [2.169, 7.646, -7.585], [0.002, 6.118, -7.571], [-4.326, 6.169, -7.512], [-8.636, 6.13, -7.5], [-4.324, 4.586, -5.405], [-4.324, 10.701, -5.405], [0.0, 4.586, -5.405], [-2.162, 9.172, -5.405], [-6.486, 9.172, -5.405], [-2.162, 3.057, -5.405], [-2.162, 7.643, -3.243], [-6.486, 7.643, -3.243], [-2.162, 1.529, -3.243], [-4.324, 6.115, -3.243], [-8.647, 6.115, -3.243], [0.0, 6.115, -3.243], [-4.324, 4.586, -1.081], [-4.324, 10.701, -1.081], [0.0, 4.586, -1.081], [-2.162, 9.172, -1.081], [-6.486, 9.172, -1.081], [-2.162, 3.057, -1.081], [-2.162, 7.643, 1.081], [-6.486, 7.643, 1.081], [-2.162, 1.529, 1.081], [-4.324, 6.115, 1.081], [-8.647, 6.115, 1.081], [0.0, 6.115, 1.081], [-4.324, 4.586, 3.243], [-4.324, 10.701, 3.243], [0.0, 4.586, 3.243], [-2.162, 9.172, 3.243], [-6.486, 9.172, 3.243], [-2.162, 3.057, 3.243], [-2.162, 7.643, 5.405], [-6.486, 7.643, 5.405], [-2.162, 1.529, 5.405], [-4.324, 6.115, 5.405], [-8.647, 6.115, 5.405], [0.0, 6.115, 5.405], [-2.167, 3.072, 7.533], [-2.149, 9.168, 7.536], [-4.33, 4.591, 7.555], [-4.311, 10.697, 7.555], [-6.473, 9.166, 7.58], [0.009, 4.588, 7.616], [-2.156, 7.575, 9.683], [-8.607, 6.117, 9.696], [-4.381, 6.122, 9.701], [2.184, 7.634, 9.704], [0.039, 6.108, 9.796], [-6.488, 7.699, 9.803], [-2.172, 9.587, 11.276], [-2.212, 3.469, 11.398], [-4.293, 10.858, 11.906], [-4.368, 4.736, 11.929], [-6.304, 9.201, 12.011], [0.07, 4.584, 12.086], [-5.881, 7.825, 14.478], [0.013, 5.124, 14.752], [-0.113, 8.034, 15.031], [2.916, 6.161, 15.056], [-2.78, 5.002, 15.117], [-2.823, 10.212, 15.153], [0.386, 2.602, 15.224], [-4.21, 8.42, 16.836], [-0.873, 3.921, 16.875], [-4.466, 11.031, 16.928], [1.66, 4.398, 16.943], [-3.436, 3.392, 16.952], [1.281, 6.952, 16.95], [-1.614, 8.969, 16.964], [-6.212, 5.519, 16.981], [-6.671, 8.008, 16.985], [-1.279, 6.452, 17.002], [-0.538, 1.346, 17.03], [-3.78, 6.005, 17.1], [-5.546, 9.49, 18.695], [0.209, 5.412, 18.699], [-2.708, 7.502, 18.738], [-3.081, 9.977, 18.726], [0.55, 2.889, 18.736], [-1.967, 2.382, 18.749], [2.705, 5.903, 18.748], [-0.165, 7.969, 18.758], [-7.719, 6.436, 18.768], [-4.874, 4.406, 18.78], [-5.213, 6.979, 18.78], [-2.309, 4.902, 18.79], [1.275, 6.944, 20.563], [-1.613, 8.987, 20.574], [-4.495, 11.023, 20.569], [-3.412, 3.379, 20.579], [-6.304, 5.413, 20.589], [-0.534, 1.339, 20.569], [-1.249, 6.44, 20.568], [-4.135, 8.49, 20.595], [1.636, 4.394, 20.57], [-0.877, 3.89, 20.576], [-3.77, 5.932, 20.58], [-6.659, 7.974, 20.582], [-2.32, 4.909, 22.385], [-5.215, 6.951, 22.392], [0.551, 2.878, 22.391], [-2.686, 7.453, 22.391], [-5.583, 9.502, 22.394], [0.195, 5.418, 22.38], [-4.848, 4.396, 22.389], [-7.746, 6.443, 22.39], [-1.968, 2.357, 22.377], [-0.165, 7.959, 22.384], [-3.054, 10.007, 22.396], [2.708, 5.926, 22.385], [-1.604, 8.976, 24.194], [-4.507, 11.029, 24.202], [1.279, 6.948, 24.211], [-6.298, 5.421, 24.197], [-0.541, 1.35, 24.205], [-3.397, 3.368, 24.197], [-4.139, 8.476, 24.205], [1.616, 4.409, 24.218], [-1.231, 6.422, 24.213], [-3.761, 5.926, 24.196], [-6.663, 7.976, 24.205], [-0.89, 3.884, 24.213], [-5.217, 6.945, 25.999], [0.548, 2.886, 26.046], [-2.32, 4.898, 26.021], [-5.591, 9.509, 26.024], [0.197, 5.414, 26.062], [-2.68, 7.45, 25.994], [-7.76, 6.452, 25.994], [-1.967, 2.355, 26.041], [-4.834, 4.381, 25.979], [-3.053, 10.008, 25.987], [2.7, 5.927, 26.047], [-0.156, 7.955, 26.026]]}, "structure_relaxed_in_r2scan": {"lattice_angstrom": [[4.324, 6.115, 0.0], [-8.647, 6.115, 0.0], [-1.31, 1.098, 43.859]], "species": ["Ni", "Ta", "Ni", "Ni", "Ni", "Ni", "Ni", "Ni", "Ni", "Ta", "Ni", "Ta", "Ni", "Ni", "Ta", "Ni", "Ni", "Ta", "Ni", "Ta", "Ni", "Ni", "Ni", "Ni", "Te", "Zn", "Te", "Te", "Te", "Zn", "Te", "Zn", "Te", "Te", "Zn", "Zn", "Te", "Te", "Te", "Zn", "Zn", "Zn", "Te", "Te", "Te", "Zn", "Zn", "Zn", "Te", "Te", "Te", "Zn", "Zn", "Zn", "Te", "Te", "Te", "Zn", "Zn", "Zn", "Te", "Te", "Te", "Zn", "Zn", "Zn", "Te", "Te", "Te", "Zn", "Zn", "Zn", "Te", "Te", "Te", "Zn", "Zn", "Zn", "Zn", "Zn", "Te", "Te", "Zn", "Te", "Te", "Zn", "Zn", "Te", "Zn", "Te", "Zn", "Zn", "Te", "Te", "Zn", "Te", "Te", "Zn", "Te", "Te", "Te", "Te", "Zn", "Ta", "Ni", "Ni", "Ta", "Ni", "Ni", "Ni", "Ni", "Ni", "Ta", "Ni", "Ni", "Ni", "Ni", "Ni", "Ni", "Ni", "Ta", "Ni", "Ni", "Ta", "Ta", "Ni", "Ni", "Ni", "Ni", "Ni", "Ni", "Ni", "Ni", "Ta", "Ta", "Ta", "Ni", "Ni", "Ni", "Ni", "Ni", "Ni", "Ni", "Ni", "Ni", "Ta", "Ta", "Ta", "Ni", "Ni", "Ni", "Ni", "Ni", "Ni", "Ni", "Ni", "Ni", "Ta", "Ta", "Ta", "Ni", "Ni", "Ni", "Ni", "Ni", "Ni", "Ni", "Ni", "Ni", "Ta", "Ta", "Ta", "Ni", "Ni", "Ni"], "cartesian_positions_angstrom": [[-4.991, 4.293, -16.135], [-2.815, 7.372, -16.066], [-2.486, 4.799, -16.078], [-5.361, 6.851, -16.069], [-0.268, 7.91, -16.076], [0.404, 2.773, -16.006], [-3.167, 9.949, -16.047], [2.596, 5.874, -15.992], [-2.118, 2.292, -16.013], [0.02, 5.357, -15.981], [-7.864, 6.335, -15.998], [-5.666, 9.423, -15.92], [-3.927, 5.801, -14.377], [-1.681, 8.924, -14.308], [-6.316, 5.272, -14.274], [1.426, 4.372, -14.236], [-6.786, 7.81, -14.253], [-3.618, 3.367, -14.265], [1.12, 6.906, -14.227], [-0.658, 1.284, -14.244], [-1.106, 3.808, -14.23], [-1.432, 6.371, -14.236], [-4.567, 10.995, -14.151], [-4.114, 8.327, -14.145], [-5.79, 9.382, -12.587], [-0.018, 5.352, -12.546], [-2.281, 7.805, -12.179], [-7.653, 6.408, -12.197], [-2.266, 2.228, -12.158], [-4.247, 5.431, -12.144], [-0.006, 4.712, -9.867], [-2.207, 9.153, -9.786], [-4.374, 4.623, -9.662], [-4.311, 10.684, -9.578], [-2.151, 3.216, -9.591], [2.14, 3.277, -9.524], [-2.144, 7.642, -7.587], [-6.516, 7.645, -7.564], [2.174, 7.651, -7.576], [0.001, 6.123, -7.585], [-4.324, 6.173, -7.525], [-8.638, 6.111, -7.522], [-4.324, 4.586, -5.405], [-4.324, 10.701, -5.405], [0.0, 4.586, -5.405], [-2.162, 9.172, -5.405], [-6.486, 9.172, -5.405], [-2.162, 3.057, -5.405], [-2.162, 7.643, -3.243], [-6.486, 7.643, -3.243], [-2.162, 1.529, -3.243], [-4.324, 6.115, -3.243], [-8.647, 6.115, -3.243], [0.0, 6.115, -3.243], [-4.324, 4.586, -1.081], [-4.324, 10.701, -1.081], [0.0, 4.586, -1.081], [-2.162, 9.172, -1.081], [-6.486, 9.172, -1.081], [-2.162, 3.057, -1.081], [-2.162, 7.643, 1.081], [-6.486, 7.643, 1.081], [-2.162, 1.529, 1.081], [-4.324, 6.115, 1.081], [-8.647, 6.115, 1.081], [0.0, 6.115, 1.081], [-4.324, 4.586, 3.243], [-4.324, 10.701, 3.243], [0.0, 4.586, 3.243], [-2.162, 9.172, 3.243], [-6.486, 9.172, 3.243], [-2.162, 3.057, 3.243], [-2.162, 7.643, 5.405], [-6.486, 7.643, 5.405], [-2.162, 1.529, 5.405], [-4.324, 6.115, 5.405], [-8.647, 6.115, 5.405], [0.0, 6.115, 5.405], [-2.164, 3.075, 7.542], [-2.152, 9.168, 7.541], [-4.329, 4.594, 7.547], [-4.31, 10.706, 7.548], [-6.474, 9.167, 7.594], [0.011, 4.598, 7.609], [-2.163, 7.573, 9.668], [-8.595, 6.119, 9.704], [-4.401, 6.123, 9.705], [2.182, 7.636, 9.698], [0.034, 6.101, 9.823], [-6.485, 7.719, 9.806], [-2.182, 9.591, 11.254], [-2.2, 3.481, 11.384], [-4.287, 10.874, 11.905], [-4.37, 4.73, 11.914], [-6.302, 9.207, 12.077], [0.064, 4.593, 12.085], [-5.913, 7.794, 14.446], [0.003, 5.058, 14.789], [-0.124, 8.039, 15.08], [2.94, 6.178, 15.082], [-2.776, 5.022, 15.114], [-2.844, 10.204, 15.183], [0.37, 2.568, 15.232], [-4.227, 8.385, 16.848], [-0.88, 3.908, 16.907], [-4.463, 11.05, 16.937], [1.648, 4.386, 16.949], [-3.429, 3.403, 16.944], [1.278, 6.954, 16.942], [-1.612, 8.989, 16.978], [-6.213, 5.509, 16.968], [-6.67, 8.003, 16.985], [-1.29, 6.439, 17.038], [-0.541, 1.336, 17.029], [-3.783, 5.979, 17.104], [-5.535, 9.49, 18.696], [0.209, 5.404, 18.698], [-2.712, 7.5, 18.739], [-3.08, 9.977, 18.731], [0.55, 2.883, 18.744], [-1.964, 2.375, 18.759], [2.7, 5.899, 18.748], [-0.162, 7.974, 18.761], [-7.713, 6.438, 18.771], [-4.879, 4.414, 18.786], [-5.218, 6.97, 18.785], [-2.319, 4.898, 18.796], [1.273, 6.939, 20.56], [-1.619, 8.981, 20.572], [-4.494, 11.017, 20.57], [-3.411, 3.378, 20.583], [-6.306, 5.412, 20.594], [-0.528, 1.339, 20.569], [-1.249, 6.437, 20.573], [-4.138, 8.487, 20.601], [1.64, 4.39, 20.574], [-0.875, 3.89, 20.574], [-3.775, 5.936, 20.584], [-6.657, 7.976, 20.581], [-2.322, 4.905, 22.381], [-5.217, 6.951, 22.393], [0.551, 2.876, 22.395], [-2.685, 7.451, 22.387], [-5.584, 9.501, 22.394], [0.197, 5.418, 22.375], [-4.847, 4.397, 22.391], [-7.747, 6.445, 22.394], [-1.965, 2.355, 22.374], [-0.167, 7.958, 22.378], [-3.058, 10.004, 22.398], [2.707, 5.923, 22.379], [-1.602, 8.976, 24.185], [-4.51, 11.031, 24.195], [1.278, 6.945, 24.201], [-6.297, 5.422, 24.189], [-0.542, 1.352, 24.2], [-3.395, 3.366, 24.185], [-4.138, 8.477, 24.202], [1.615, 4.408, 24.219], [-1.23, 6.424, 24.209], [-3.762, 5.924, 24.188], [-6.664, 7.975, 24.201], [-0.889, 3.888, 24.201], [-5.218, 6.943, 25.984], [0.549, 2.888, 26.035], [-2.324, 4.902, 26.005], [-5.595, 9.511, 26.014], [0.2, 5.413, 26.059], [-2.679, 7.448, 25.986], [-7.759, 6.45, 25.991], [-1.968, 2.362, 26.034], [-4.834, 4.379, 25.969], [-3.051, 10.007, 25.969], [2.699, 5.93, 26.029], [-0.153, 7.955, 26.008]]}}, {"contact_face": "(101)", "contact_strains_percent": [4.9, -2.9], "area_angstrom2": 105.8, "formula": "Ni91Ta28Te53Zn51", "electron_barrier_eV": 0.92, "hole_barrier_eV": 1.04, "interface_energy_J_per_m2": 1.28, "rough_electron_barriers_at_the_semiconductors_upper_and_lower_faces_from_the_field_in_its_middle_eV": [0.81, 1.03], "k_mesh": [4, 2, 1], "largest_force_eV_per_angstrom": 0.046, "relaxation_settled": true, "thickest_mixed_layer_angstrom": 0.0, "contact_atoms": 119, "contact_atoms_over_3.6_angstrom_from_the_semiconductors": 73, "structure_from_the_learned_potential": {"lattice_angstrom": [[-8.647, 0.0, 0.0], [-4.324, -12.229, 0.0], [-0.244, 3.957, 41.697]], "species": ["Ni", "Ni", "Ni", "Ni", "Ni", "Ni", "Ni", "Ni", "Ni", "Ni", "Ni", "Ni", "Ni", "Ni", "Ta", "Ta", "Ta", "Ta", "Ta", "Ta", "Ta", "Ni", "Ni", "Ni", "Ni", "Ni", "Ni", "Ni", "Ni", "Ni", "Ni", "Ni", "Ni", "Ni", "Ni", "Zn", "Zn", "Zn", "Te", "Te", "Te", "Te", "Zn", "Zn", "Te", "Te", "Te", "Zn", "Zn", "Te", "Zn", "Te", "Zn", "Te", "Te", "Zn", "Zn", "Te", "Zn", "Zn", "Te", "Te", "Zn", "Zn", "Zn", "Te", "Te", "Te", "Te", "Te", "Te", "Zn", "Zn", "Zn", "Zn", "Te", "Te", "Te", "Te", "Zn", "Zn", "Zn", "Zn", "Te", "Te", "Te", "Te", "Zn", "Zn", "Zn", "Zn", "Te", "Te", "Te", "Te", "Zn", "Zn", "Zn", "Zn", "Te", "Te", "Te", "Te", "Zn", "Zn", "Zn", "Zn", "Te", "Te", "Te", "Te", "Zn", "Zn", "Zn", "Zn", "Zn", "Te", "Te", "Zn", "Zn", "Te", "Te", "Zn", "Te", "Zn", "Zn", "Zn", "Zn", "Te", "Te", "Te", "Zn", "Te", "Te", "Te", "Te", "Te", "Zn", "Zn", "Ni", "Ni", "Ni", "Ni", "Ni", "Ni", "Ni", "Ni", "Ni", "Ni", "Ni", "Ni", "Ni", "Ni", "Ta", "Ta", "Ta", "Ta", "Ta", "Ta", "Ta", "Ni", "Ni", "Ni", "Ni", "Ni", "Ni", "Ni", "Ni", "Ni", "Ni", "Ni", "Ni", "Ni", "Ni", "Ni", "Ni", "Ni", "Ni", "Ni", "Ni", "Ni", "Ta", "Ta", "Ta", "Ta", "Ta", "Ta", "Ta", "Ni", "Ni", "Ni", "Ni", "Ni", "Ni", "Ni", "Ni", "Ni", "Ni", "Ni", "Ni", "Ni", "Ni", "Ni", "Ni", "Ni", "Ni", "Ni", "Ni", "Ni", "Ta", "Ta", "Ta", "Ta", "Ta", "Ta", "Ta", "Ni", "Ni", "Ni", "Ni", "Ni", "Ni", "Ni"], "cartesian_positions_angstrom": [[-9.207, -5.176, -18.626], [-9.2, -8.707, -18.607], [-4.87, -6.939, -18.612], [-4.884, -3.446, -18.605], [-9.19, -1.714, -18.588], [-4.884, -10.435, -18.582], [-9.184, -12.187, -18.573], [-10.937, -6.938, -17.839], [-6.595, -8.689, -17.803], [-6.602, -1.713, -17.793], [-6.58, -5.192, -17.803], [-2.255, -3.455, -17.794], [-6.596, -12.178, -17.778], [-10.898, -10.444, -17.777], [-8.34, -6.925, -17.085], [-12.638, -12.182, -17.023], [-3.999, -1.744, -17.002], [-3.988, -8.679, -17.014], [-4.0, -5.171, -17.005], [-8.318, -10.427, -16.955], [-8.318, -3.478, -16.966], [-10.117, -8.68, -16.21], [-1.461, -1.763, -16.203], [-5.761, -6.902, -16.212], [-10.129, -5.202, -16.198], [-10.095, -12.19, -16.172], [-5.804, -3.483, -16.123], [-5.804, -10.405, -16.105], [-7.609, -5.281, -15.387], [-7.578, -8.564, -15.382], [-3.232, -6.885, -15.367], [-11.98, -10.432, -15.368], [-7.534, -1.713, -15.356], [-7.538, -12.228, -15.356], [-3.302, -3.474, -15.295], [-9.651, -10.402, -14.507], [-5.064, -5.224, -14.464], [-9.572, -3.492, -14.461], [-9.407, -6.985, -14.357], [-0.702, -0.21, -14.337], [-5.022, -8.437, -14.308], [-4.981, -1.581, -14.265], [-7.18, -10.345, -13.869], [-7.095, -3.461, -13.822], [-2.201, -4.231, -12.221], [-10.827, -10.549, -12.002], [-6.326, -4.899, -11.846], [-8.822, -5.792, -11.704], [-4.328, -12.051, -11.644], [-6.579, -10.699, -11.397], [-8.818, -12.036, -11.358], [-4.329, -7.473, -9.884], [-2.088, -3.058, -9.85], [-8.737, -7.563, -9.746], [-8.546, -1.577, -9.74], [-6.45, -3.224, -9.724], [-10.933, -9.038, -9.66], [-4.34, -1.66, -9.63], [-6.441, -8.875, -9.462], [-4.294, -6.175, -7.615], [-2.18, -4.537, -7.623], [-10.804, -10.688, -7.599], [-8.624, -0.001, -7.555], [-8.701, -6.085, -7.535], [-4.328, 0.011, -7.529], [-6.483, -10.702, -7.539], [-6.486, -4.644, -7.53], [-8.647, -7.643, -5.405], [-4.324, -7.643, -5.405], [-4.324, -1.529, -5.405], [-8.647, -1.529, -5.405], [-6.486, -3.057, -5.405], [-2.162, -3.057, -5.405], [-6.486, -9.172, -5.405], [-10.809, -9.172, -5.405], [-6.486, -4.586, -3.243], [-2.162, -4.586, -3.243], [-6.486, -10.701, -3.243], [-10.809, -10.701, -3.243], [-8.647, -12.229, -3.243], [-4.324, -12.229, -3.243], [-4.324, -6.115, -3.243], [-8.647, -6.115, -3.243], [-4.324, -1.529, -1.081], [-8.647, -1.529, -1.081], [-4.324, -7.643, -1.081], [-8.647, -7.643, -1.081], [-6.486, -9.172, -1.081], [-10.809, -9.172, -1.081], [-2.162, -3.057, -1.081], [-6.486, -3.057, -1.081], [-6.486, -10.701, 1.081], [-10.809, -10.701, 1.081], [-2.162, -4.586, 1.081], [-6.486, -4.586, 1.081], [-4.324, -6.115, 1.081], [-8.647, -6.115, 1.081], [-4.324, -12.229, 1.081], [-8.647, -12.229, 1.081], [-4.324, -7.643, 3.243], [-8.647, -7.643, 3.243], [-8.647, -1.529, 3.243], [-4.324, -1.529, 3.243], [-2.162, -3.057, 3.243], [-6.486, -3.057, 3.243], [-10.809, -9.172, 3.243], [-6.486, -9.172, 3.243], [-2.162, -4.586, 5.405], [-6.486, -4.586, 5.405], [-10.809, -10.701, 5.405], [-6.486, -10.701, 5.405], [-4.324, -12.229, 5.405], [-8.647, -12.229, 5.405], [-8.647, -6.115, 5.405], [-4.324, -6.115, 5.405], [-6.422, -9.047, 7.41], [-8.663, -7.712, 7.534], [-8.617, -1.581, 7.551], [-10.876, -9.182, 7.561], [-2.154, -3.076, 7.566], [-4.303, -7.551, 7.622], [-4.363, -1.55, 7.629], [-6.496, -3.142, 7.628], [-6.415, -10.737, 9.406], [-8.597, -5.996, 9.442], [-8.762, -11.926, 9.486], [-8.54, -0.005, 9.597], [-4.223, -5.83, 9.625], [-2.006, -4.474, 9.775], [-10.935, -10.491, 9.903], [-6.512, -4.535, 9.975], [-6.09, -9.867, 11.815], [-8.271, -7.917, 12.19], [-8.246, -1.242, 12.257], [-3.869, -6.656, 12.334], [-8.284, -11.813, 12.393], [-3.909, -2.995, 12.412], [-8.156, -4.67, 12.492], [-3.632, -10.003, 12.5], [-1.378, -2.985, 13.327], [-9.955, -9.954, 13.344], [-10.061, -6.419, 13.336], [-5.693, -4.737, 13.352], [-5.711, -11.773, 13.343], [-5.757, -1.274, 13.366], [-5.742, -8.133, 13.363], [-7.477, -9.949, 14.115], [-3.175, -4.747, 14.156], [-7.531, -6.415, 14.161], [-11.845, -11.753, 14.165], [-7.529, -2.99, 14.179], [-3.21, -1.26, 14.2], [-3.166, -8.256, 14.189], [-4.979, -9.976, 14.954], [-9.291, -8.206, 14.972], [-9.309, -4.716, 15.007], [-0.66, -1.26, 15.023], [-4.984, -6.451, 15.038], [-9.34, -11.72, 15.041], [-5.026, -3.005, 15.054], [-11.043, -9.975, 15.768], [-6.704, -8.219, 15.775], [-6.716, -11.724, 15.779], [-6.734, -4.736, 15.802], [-2.407, -2.989, 15.801], [-2.38, -6.473, 15.798], [-6.71, -1.245, 15.821], [-8.423, -9.959, 16.567], [-12.763, -11.714, 16.579], [-4.113, -8.232, 16.579], [-8.438, -6.482, 16.591], [-4.117, -1.24, 16.61], [-8.435, -2.986, 16.612], [-4.095, -4.732, 16.617], [-1.539, -1.235, 17.422], [-5.866, -2.992, 17.454], [-10.182, -4.732, 17.429], [-5.863, -6.482, 17.43], [-10.179, -8.23, 17.403], [-5.855, -9.97, 17.394], [-10.186, -11.711, 17.435], [-7.612, -1.23, 18.238], [-3.282, -2.985, 18.245], [-7.613, -4.744, 18.241], [-3.282, -6.495, 18.23], [-7.609, -8.227, 18.222], [-11.936, -9.97, 18.217], [-7.609, -11.709, 18.22], [-5.035, -11.712, 19.019], [-5.032, -1.232, 19.034], [-9.356, -2.986, 19.032], [-5.028, -4.743, 19.04], [-9.357, -6.491, 19.029], [-5.035, -8.231, 19.026], [-9.353, -9.967, 19.025], [-2.456, -1.227, 19.844], [-6.776, -2.987, 19.848], [-2.45, -4.745, 19.848], [-6.779, -6.49, 19.857], [-11.097, -8.232, 19.843], [-6.774, -9.966, 19.838], [-11.105, -11.707, 19.851], [-8.523, -1.231, 20.658], [-4.193, -2.987, 20.665], [-8.521, -4.741, 20.666], [-4.197, -6.492, 20.666], [-8.515, -8.23, 20.67], [-4.194, -9.968, 20.663], [-8.521, -11.708, 20.658], [-5.945, -1.234, 21.455], [-1.625, -2.988, 21.453], [-5.944, -4.74, 21.462], [-10.266, -6.496, 21.471], [-5.944, -8.234, 21.478], [-10.267, -9.967, 21.47], [-5.947, -11.708, 21.455], [-12.018, -11.72, 22.274], [-3.371, -1.228, 22.258], [-7.686, -2.984, 22.247], [-3.368, -4.746, 22.263], [-7.696, -6.486, 22.29], [-3.365, -8.231, 22.274], [-7.687, -9.973, 22.278]]}, "structure_relaxed_in_r2scan": {"lattice_angstrom": [[-8.647, 0.0, 0.0], [-4.324, -12.229, 0.0], [-0.292, 3.957, 41.694]], "species": ["Ni", "Ni", "Ni", "Ni", "Ni", "Ni", "Ni", "Ni", "Ni", "Ni", "Ni", "Ni", "Ni", "Ni", "Ta", "Ta", "Ta", "Ta", "Ta", "Ta", "Ta", "Ni", "Ni", "Ni", "Ni", "Ni", "Ni", "Ni", "Ni", "Ni", "Ni", "Ni", "Ni", "Ni", "Ni", "Zn", "Zn", "Zn", "Te", "Te", "Te", "Te", "Zn", "Zn", "Te", "Te", "Te", "Zn", "Zn", "Te", "Zn", "Te", "Zn", "Te", "Te", "Zn", "Zn", "Te", "Zn", "Zn", "Te", "Te", "Zn", "Zn", "Zn", "Te", "Te", "Te", "Te", "Te", "Te", "Zn", "Zn", "Zn", "Zn", "Te", "Te", "Te", "Te", "Zn", "Zn", "Zn", "Zn", "Te", "Te", "Te", "Te", "Zn", "Zn", "Zn", "Zn", "Te", "Te", "Te", "Te", "Zn", "Zn", "Zn", "Zn", "Te", "Te", "Te", "Te", "Zn", "Zn", "Zn", "Zn", "Te", "Te", "Te", "Te", "Zn", "Zn", "Zn", "Zn", "Zn", "Te", "Te", "Zn", "Zn", "Te", "Te", "Zn", "Te", "Zn", "Zn", "Zn", "Zn", "Te", "Te", "Te", "Zn", "Te", "Te", "Te", "Te", "Te", "Zn", "Zn", "Ni", "Ni", "Ni", "Ni", "Ni", "Ni", "Ni", "Ni", "Ni", "Ni", "Ni", "Ni", "Ni", "Ni", "Ta", "Ta", "Ta", "Ta", "Ta", "Ta", "Ta", "Ni", "Ni", "Ni", "Ni", "Ni", "Ni", "Ni", "Ni", "Ni", "Ni", "Ni", "Ni", "Ni", "Ni", "Ni", "Ni", "Ni", "Ni", "Ni", "Ni", "Ni", "Ta", "Ta", "Ta", "Ta", "Ta", "Ta", "Ta", "Ni", "Ni", "Ni", "Ni", "Ni", "Ni", "Ni", "Ni", "Ni", "Ni", "Ni", "Ni", "Ni", "Ni", "Ni", "Ni", "Ni", "Ni", "Ni", "Ni", "Ni", "Ta", "Ta", "Ta", "Ta", "Ta", "Ta", "Ta", "Ni", "Ni", "Ni", "Ni", "Ni", "Ni", "Ni"], "cartesian_positions_angstrom": [[-9.208, -5.181, -18.642], [-9.2, -8.717, -18.631], [-4.876, -6.952, -18.63], [-4.887, -3.452, -18.627], [-9.188, -1.715, -18.609], [-4.884, -10.442, -18.597], [-9.185, -12.196, -18.596], [-10.944, -6.941, -17.85], [-6.598, -8.704, -17.814], [-6.602, -1.724, -17.805], [-6.593, -5.189, -17.808], [-2.274, -3.466, -17.811], [-6.593, -12.18, -17.785], [-10.912, -10.452, -17.782], [-8.349, -6.932, -17.116], [-12.647, -12.178, -17.038], [-4.008, -1.755, -17.036], [-4.007, -8.693, -17.036], [-4.025, -5.178, -17.041], [-8.344, -10.441, -16.992], [-8.349, -3.476, -17.0], [-10.141, -8.679, -16.226], [-1.486, -1.767, -16.213], [-5.795, -6.92, -16.232], [-10.152, -5.206, -16.206], [-10.115, -12.21, -16.184], [-5.827, -3.481, -16.13], [-5.827, -10.406, -16.102], [-7.648, -5.248, -15.411], [-7.623, -8.615, -15.407], [-3.26, -6.875, -15.402], [-11.983, -10.435, -15.36], [-7.57, -1.752, -15.376], [-7.566, -12.211, -15.376], [-3.322, -3.502, -15.321], [-9.636, -10.406, -14.55], [-5.07, -5.234, -14.517], [-9.585, -3.486, -14.483], [-9.445, -6.969, -14.413], [-0.722, -0.227, -14.361], [-5.055, -8.42, -14.335], [-5.014, -1.598, -14.323], [-7.195, -10.357, -13.858], [-7.12, -3.497, -13.813], [-2.169, -4.25, -12.195], [-10.8, -10.561, -12.023], [-6.28, -4.908, -11.838], [-8.769, -5.737, -11.65], [-4.299, -12.067, -11.679], [-6.549, -10.712, -11.401], [-8.803, -12.006, -11.294], [-4.288, -7.485, -9.872], [-2.047, -3.046, -9.872], [-8.718, -7.569, -9.733], [-8.521, -1.561, -9.73], [-6.45, -3.228, -9.749], [-10.905, -9.062, -9.671], [-4.324, -1.671, -9.615], [-6.42, -8.876, -9.486], [-4.278, -6.172, -7.626], [-2.171, -4.53, -7.616], [-10.789, -10.693, -7.586], [-8.616, 0.006, -7.563], [-8.697, -6.078, -7.544], [-4.314, 0.007, -7.54], [-6.472, -10.694, -7.532], [-6.476, -4.644, -7.53], [-8.647, -7.643, -5.405], [-4.324, -7.643, -5.405], [-4.324, -1.529, -5.405], [-8.647, -1.529, -5.405], [-6.486, -3.057, -5.405], [-2.162, -3.057, -5.405], [-6.486, -9.172, -5.405], [-10.809, -9.172, -5.405], [-6.486, -4.586, -3.243], [-2.162, -4.586, -3.243], [-6.486, -10.701, -3.243], [-10.809, -10.701, -3.243], [-8.647, -12.229, -3.243], [-4.324, -12.229, -3.243], [-4.324, -6.115, -3.243], [-8.647, -6.115, -3.243], [-4.324, -1.529, -1.081], [-8.647, -1.529, -1.081], [-4.324, -7.643, -1.081], [-8.647, -7.643, -1.081], [-6.486, -9.172, -1.081], [-10.809, -9.172, -1.081], [-2.162, -3.057, -1.081], [-6.486, -3.057, -1.081], [-6.486, -10.701, 1.081], [-10.809, -10.701, 1.081], [-2.162, -4.586, 1.081], [-6.486, -4.586, 1.081], [-4.324, -6.115, 1.081], [-8.647, -6.115, 1.081], [-4.324, -12.229, 1.081], [-8.647, -12.229, 1.081], [-4.324, -7.643, 3.243], [-8.647, -7.643, 3.243], [-8.647, -1.529, 3.243], [-4.324, -1.529, 3.243], [-2.162, -3.057, 3.243], [-6.486, -3.057, 3.243], [-10.809, -9.172, 3.243], [-6.486, -9.172, 3.243], [-2.162, -4.586, 5.405], [-6.486, -4.586, 5.405], [-10.809, -10.701, 5.405], [-6.486, -10.701, 5.405], [-4.324, -12.229, 5.405], [-8.647, -12.229, 5.405], [-8.647, -6.115, 5.405], [-4.324, -6.115, 5.405], [-6.432, -9.031, 7.423], [-8.65, -7.668, 7.551], [-8.595, -1.579, 7.539], [-10.848, -9.169, 7.579], [-2.134, -3.085, 7.584], [-4.288, -7.55, 7.616], [-4.346, -1.546, 7.62], [-6.474, -3.148, 7.651], [-6.424, -10.743, 9.4], [-8.533, -6.126, 9.676], [-8.771, -11.923, 9.491], [-8.532, 0.022, 9.58], [-4.184, -5.777, 9.598], [-1.939, -4.49, 9.745], [-10.93, -10.47, 9.923], [-6.461, -4.509, 9.954], [-6.2, -9.843, 11.806], [-8.207, -7.678, 11.996], [-8.21, -1.196, 12.288], [-3.825, -6.688, 12.363], [-8.287, -11.768, 12.418], [-3.855, -2.973, 12.443], [-8.158, -4.68, 12.518], [-3.722, -9.977, 12.534], [-1.357, -3.01, 13.32], [-10.0, -10.016, 13.362], [-10.033, -6.441, 13.338], [-5.689, -4.723, 13.334], [-5.693, -11.727, 13.358], [-5.758, -1.25, 13.398], [-5.708, -8.182, 13.371], [-7.475, -10.01, 14.172], [-3.151, -4.766, 14.121], [-7.516, -6.445, 14.149], [-11.856, -11.745, 14.176], [-7.526, -2.989, 14.178], [-3.192, -1.236, 14.193], [-3.135, -8.267, 14.2], [-4.969, -9.976, 14.999], [-9.254, -8.24, 14.935], [-9.291, -4.73, 15.013], [-0.652, -1.264, 15.027], [-4.983, -6.447, 15.037], [-9.334, -11.722, 15.072], [-5.014, -3.003, 15.063], [-11.037, -9.978, 15.776], [-6.706, -8.23, 15.766], [-6.699, -11.751, 15.811], [-6.727, -4.74, 15.787], [-2.397, -2.996, 15.791], [-2.372, -6.481, 15.787], [-6.719, -1.256, 15.828], [-8.42, -9.964, 16.584], [-12.761, -11.73, 16.599], [-4.117, -8.228, 16.593], [-8.438, -6.503, 16.579], [-4.112, -1.255, 16.619], [-8.439, -2.995, 16.614], [-4.08, -4.738, 16.6], [-1.544, -1.255, 17.42], [-5.874, -3.007, 17.442], [-10.191, -4.743, 17.423], [-5.872, -6.485, 17.414], [-10.186, -8.238, 17.374], [-5.867, -9.973, 17.401], [-10.201, -11.718, 17.435], [-7.631, -1.245, 18.242], [-3.3, -2.999, 18.242], [-7.631, -4.755, 18.23], [-3.297, -6.496, 18.222], [-7.63, -8.232, 18.218], [-11.952, -9.972, 18.218], [-7.628, -11.72, 18.229], [-5.058, -11.718, 19.02], [-5.06, -1.245, 19.027], [-9.377, -3.0, 19.029], [-5.05, -4.752, 19.029], [-9.38, -6.5, 19.021], [-5.059, -8.231, 19.019], [-9.375, -9.969, 19.017], [-2.472, -1.24, 19.834], [-6.801, -3.002, 19.84], [-2.472, -4.755, 19.84], [-6.8, -6.498, 19.844], [-11.114, -8.237, 19.829], [-6.796, -9.969, 19.834], [-11.13, -11.715, 19.844], [-8.548, -1.243, 20.648], [-4.214, -2.999, 20.652], [-8.539, -4.754, 20.654], [-4.218, -6.501, 20.653], [-8.538, -8.237, 20.66], [-4.216, -9.973, 20.652], [-8.546, -11.717, 20.644], [-5.975, -1.243, 21.44], [-1.65, -2.998, 21.442], [-5.967, -4.75, 21.447], [-10.294, -6.502, 21.453], [-5.967, -8.236, 21.463], [-10.293, -9.973, 21.454], [-5.975, -11.716, 21.44], [-12.056, -11.726, 22.263], [-3.41, -1.233, 22.238], [-7.722, -2.993, 22.24], [-3.406, -4.757, 22.26], [-7.731, -6.493, 22.278], [-3.4, -8.233, 22.269], [-7.725, -9.978, 22.272]]}}, {"contact_face": "(110)", "contact_strains_percent": [4.0, 1.0], "area_angstrom2": 79.3, "formula": "Ni66Ta20Te37Zn35", "electron_barrier_eV": 0.89, "hole_barrier_eV": 1.07, "interface_energy_J_per_m2": 1.41, "rough_electron_barriers_at_the_semiconductors_upper_and_lower_faces_from_the_field_in_its_middle_eV": [0.98, 0.8], "k_mesh": [4, 4, 1], "largest_force_eV_per_angstrom": 0.089, "relaxation_settled": true, "thickest_mixed_layer_angstrom": 0.0, "contact_atoms": 86, "contact_atoms_over_3.6_angstrom_from_the_semiconductors": 54, "structure_from_the_learned_potential": {"lattice_angstrom": [[4.324, 6.115, 0.0], [-8.647, 6.115, 0.0], [1.752, -1.73, 39.744]], "species": ["Ni", "Ni", "Ni", "Ni", "Ni", "Ni", "Ni", "Ni", "Ta", "Ta", "Ta", "Ta", "Ni", "Ni", "Ni", "Ni", "Ni", "Ni", "Ni", "Ni", "Ni", "Ni", "Zn", "Te", "Zn", "Zn", "Te", "Te", "Te", "Te", "Te", "Zn", "Zn", "Zn", "Zn", "Te", "Zn", "Te", "Te", "Zn", "Te", "Te", "Te", "Zn", "Zn", "Zn", "Te", "Te", "Te", "Zn", "Zn", "Zn", "Te", "Te", "Te", "Zn", "Zn", "Zn", "Te", "Te", "Te", "Zn", "Zn", "Zn", "Te", "Te", "Te", "Zn", "Zn", "Zn", "Te", "Te", "Te", "Zn", "Zn", "Zn", "Zn", "Te", "Zn", "Te", "Te", "Zn", "Zn", "Zn", "Zn", "Te", "Te", "Te", "Te", "Te", "Te", "Te", "Zn", "Zn", "Ni", "Ni", "Ni", "Ni", "Ni", "Ni", "Ni", "Ni", "Ni", "Ni", "Ta", "Ta", "Ni", "Ni", "Ta", "Ta", "Ni", "Ni", "Ni", "Ni", "Ni", "Ni", "Ni", "Ni", "Ta", "Ta", "Ta", "Ta", "Ni", "Ni", "Ni", "Ni", "Ni", "Ni", "Ni", "Ni", "Ni", "Ni", "Ni", "Ni", "Ta", "Ta", "Ta", "Ta", "Ni", "Ni", "Ni", "Ni", "Ni", "Ni", "Ni", "Ni", "Ni", "Ni", "Ni", "Ni", "Ta", "Ta", "Ta", "Ta", "Ni", "Ni", "Ni", "Ni"], "cartesian_positions_angstrom": [[-2.137, 6.465, -15.945], [2.168, 3.41, -15.946], [-4.322, 3.402, -15.947], [0.027, 0.354, -15.944], [-6.472, 4.937, -15.955], [-2.145, 1.872, -15.895], [-4.307, 7.995, -15.926], [0.015, 4.938, -15.86], [-2.177, 8.772, -14.736], [-6.437, 7.225, -14.728], [-2.246, 4.206, -14.696], [2.278, 5.642, -14.678], [-4.324, 5.681, -14.658], [-4.291, 10.297, -14.66], [-0.022, 2.682, -14.553], [0.056, 7.196, -14.547], [-2.174, 6.394, -13.526], [2.187, 3.409, -13.51], [0.123, 0.396, -13.478], [-4.43, 3.403, -13.476], [-6.482, 4.955, -13.465], [-4.296, 7.997, -13.405], [0.012, 4.934, -13.26], [-2.138, 1.879, -12.997], [-4.532, 10.499, -12.312], [-4.16, 5.579, -12.268], [-1.927, 8.348, -11.969], [-6.59, 7.475, -11.893], [0.029, 4.699, -10.015], [-4.28, 4.731, -9.708], [-4.393, 10.642, -9.66], [2.043, 3.076, -9.62], [-2.127, 9.362, -9.467], [-2.08, 3.405, -9.342], [0.006, 6.015, -7.663], [2.139, 7.627, -7.582], [4.296, 6.129, -7.533], [-2.108, 7.624, -7.544], [-6.522, 7.619, -7.544], [-4.311, 6.187, -7.502], [-4.324, 4.586, -5.405], [-4.324, 10.701, -5.405], [0.0, 4.586, -5.405], [-2.162, 9.172, -5.405], [-6.486, 9.172, -5.405], [-2.162, 3.057, -5.405], [-2.162, 7.643, -3.243], [-6.486, 7.643, -3.243], [-2.162, 1.529, -3.243], [-4.324, 6.115, -3.243], [-8.647, 6.115, -3.243], [0.0, 6.115, -3.243], [-4.324, 4.586, -1.081], [-4.324, 10.701, -1.081], [0.0, 4.586, -1.081], [-2.162, 9.172, -1.081], [-6.486, 9.172, -1.081], [-2.162, 3.057, -1.081], [-2.162, 7.643, 1.081], [-6.486, 7.643, 1.081], [-2.162, 1.529, 1.081], [-4.324, 6.115, 1.081], [-8.647, 6.115, 1.081], [0.0, 6.115, 1.081], [-4.324, 4.586, 3.243], [-4.324, 10.701, 3.243], [0.0, 4.586, 3.243], [-2.162, 9.172, 3.243], [-6.486, 9.172, 3.243], [-2.162, 3.057, 3.243], [-2.162, 7.643, 5.405], [-6.486, 7.643, 5.405], [-2.162, 1.529, 5.405], [-4.324, 6.115, 5.405], [-8.647, 6.115, 5.405], [0.0, 6.115, 5.405], [-2.165, 3.126, 7.489], [-4.305, 10.568, 7.51], [2.093, 3.067, 7.549], [-0.005, 4.635, 7.59], [-4.34, 4.618, 7.615], [-2.101, 9.103, 7.63], [0.024, 0.276, 9.161], [0.153, 6.321, 9.6], [-4.358, 6.331, 9.606], [-2.05, 1.673, 9.623], [-6.56, 7.766, 9.823], [-2.093, 7.656, 9.923], [-4.534, 10.026, 12.263], [-4.892, 5.568, 12.287], [1.123, 5.761, 12.434], [-2.169, 3.652, 12.494], [-2.162, 8.288, 12.606], [-7.29, 7.417, 12.61], [-4.718, 7.801, 13.771], [-2.555, 10.86, 13.784], [1.794, 3.394, 13.782], [-4.608, 3.293, 13.79], [3.873, 6.207, 13.809], [-2.627, 6.138, 13.812], [1.765, 7.74, 13.846], [-0.466, 4.717, 13.928], [-2.533, 8.546, 14.971], [-6.891, 7.062, 14.976], [-0.439, 7.066, 14.988], [-0.361, 2.403, 14.999], [1.749, 5.529, 15.048], [-2.554, 3.939, 15.068], [-4.712, 10.076, 15.084], [-4.727, 5.512, 15.113], [-2.562, 10.854, 16.273], [-4.716, 7.799, 16.275], [1.756, 3.212, 16.289], [-0.396, 9.314, 16.288], [3.93, 6.271, 16.295], [-2.544, 6.264, 16.296], [1.766, 7.788, 16.313], [-0.399, 4.734, 16.339], [-2.556, 3.963, 17.55], [1.763, 5.502, 17.542], [-6.884, 7.034, 17.518], [-2.56, 8.558, 17.512], [-0.396, 7.029, 17.514], [-0.397, 2.442, 17.526], [-4.721, 10.088, 17.568], [-4.722, 5.502, 17.565], [-2.556, 6.269, 18.797], [1.77, 7.789, 18.812], [1.766, 3.205, 18.809], [-2.562, 10.854, 18.795], [-0.392, 4.732, 18.818], [3.932, 6.266, 18.812], [-4.723, 7.798, 18.796], [-0.402, 9.321, 18.795], [-4.725, 5.502, 20.052], [-0.395, 7.026, 20.035], [-0.395, 2.439, 20.057], [-4.724, 10.088, 20.068], [-2.562, 8.561, 20.044], [-2.559, 3.97, 20.06], [1.77, 5.497, 20.082], [-6.885, 7.032, 20.068], [-4.727, 7.798, 21.306], [-0.398, 9.32, 21.296], [-0.39, 4.732, 21.311], [3.929, 6.265, 21.338], [-2.556, 6.267, 21.302], [1.77, 7.786, 21.311], [1.765, 3.206, 21.332], [-2.562, 10.858, 21.309], [-6.884, 7.036, 22.622], [-2.562, 8.555, 22.562], [-2.558, 3.973, 22.569], [1.764, 5.49, 22.625], [-4.731, 10.094, 22.6], [-4.723, 5.506, 22.544], [-0.395, 7.023, 22.536], [-0.387, 2.434, 22.589]]}, "structure_relaxed_in_r2scan": {"lattice_angstrom": [[4.324, 6.115, 0.0], [-8.647, 6.115, 0.0], [1.755, -1.731, 39.723]], "species": ["Ni", "Ni", "Ni", "Ni", "Ni", "Ni", "Ni", "Ni", "Ta", "Ta", "Ta", "Ta", "Ni", "Ni", "Ni", "Ni", "Ni", "Ni", "Ni", "Ni", "Ni", "Ni", "Zn", "Te", "Zn", "Zn", "Te", "Te", "Te", "Te", "Te", "Zn", "Zn", "Zn", "Zn", "Te", "Zn", "Te", "Te", "Zn", "Te", "Te", "Te", "Zn", "Zn", "Zn", "Te", "Te", "Te", "Zn", "Zn", "Zn", "Te", "Te", "Te", "Zn", "Zn", "Zn", "Te", "Te", "Te", "Zn", "Zn", "Zn", "Te", "Te", "Te", "Zn", "Zn", "Zn", "Te", "Te", "Te", "Zn", "Zn", "Zn", "Zn", "Te", "Zn", "Te", "Te", "Zn", "Zn", "Zn", "Zn", "Te", "Te", "Te", "Te", "Te", "Te", "Te", "Zn", "Zn", "Ni", "Ni", "Ni", "Ni", "Ni", "Ni", "Ni", "Ni", "Ni", "Ni", "Ta", "Ta", "Ni", "Ni", "Ta", "Ta", "Ni", "Ni", "Ni", "Ni", "Ni", "Ni", "Ni", "Ni", "Ta", "Ta", "Ta", "Ta", "Ni", "Ni", "Ni", "Ni", "Ni", "Ni", "Ni", "Ni", "Ni", "Ni", "Ni", "Ni", "Ta", "Ta", "Ta", "Ta", "Ni", "Ni", "Ni", "Ni", "Ni", "Ni", "Ni", "Ni", "Ni", "Ni", "Ni", "Ni", "Ta", "Ta", "Ta", "Ta", "Ni", "Ni", "Ni", "Ni"], "cartesian_positions_angstrom": [[-2.133, 6.471, -15.954], [2.158, 3.402, -15.951], [-4.315, 3.408, -15.946], [0.02, 0.349, -15.936], [-6.475, 4.94, -15.972], [-2.141, 1.873, -15.862], [-4.308, 7.992, -15.944], [0.015, 4.938, -15.879], [-2.178, 8.774, -14.76], [-6.436, 7.228, -14.744], [-2.249, 4.247, -14.701], [2.278, 5.596, -14.674], [-4.322, 5.707, -14.671], [-4.293, 10.277, -14.678], [-0.023, 2.688, -14.551], [0.062, 7.194, -14.543], [-2.181, 6.411, -13.513], [2.191, 3.393, -13.497], [0.143, 0.386, -13.468], [-4.44, 3.431, -13.48], [-6.482, 4.944, -13.483], [-4.294, 7.997, -13.424], [0.012, 4.933, -13.26], [-2.118, 1.872, -13.079], [-4.562, 10.494, -12.33], [-4.132, 5.584, -12.283], [-1.915, 8.371, -11.98], [-6.558, 7.453, -11.885], [0.029, 4.682, -9.993], [-4.287, 4.74, -9.699], [-4.402, 10.638, -9.663], [2.046, 3.056, -9.637], [-2.137, 9.36, -9.482], [-2.09, 3.436, -9.296], [-0.005, 6.0, -7.68], [2.133, 7.621, -7.57], [4.294, 6.12, -7.55], [-2.108, 7.629, -7.531], [-6.524, 7.617, -7.53], [-4.311, 6.187, -7.513], [-4.324, 4.586, -5.405], [-4.324, 10.701, -5.405], [0.0, 4.586, -5.405], [-2.162, 9.172, -5.405], [-6.486, 9.172, -5.405], [-2.162, 3.057, -5.405], [-2.162, 7.643, -3.243], [-6.486, 7.643, -3.243], [-2.162, 1.529, -3.243], [-4.324, 6.115, -3.243], [-8.647, 6.115, -3.243], [0.0, 6.115, -3.243], [-4.324, 4.586, -1.081], [-4.324, 10.701, -1.081], [0.0, 4.586, -1.081], [-2.162, 9.172, -1.081], [-6.486, 9.172, -1.081], [-2.162, 3.057, -1.081], [-2.162, 7.643, 1.081], [-6.486, 7.643, 1.081], [-2.162, 1.529, 1.081], [-4.324, 6.115, 1.081], [-8.647, 6.115, 1.081], [0.0, 6.115, 1.081], [-4.324, 4.586, 3.243], [-4.324, 10.701, 3.243], [0.0, 4.586, 3.243], [-2.162, 9.172, 3.243], [-6.486, 9.172, 3.243], [-2.162, 3.057, 3.243], [-2.162, 7.643, 5.405], [-6.486, 7.643, 5.405], [-2.162, 1.529, 5.405], [-4.324, 6.115, 5.405], [-8.647, 6.115, 5.405], [0.0, 6.115, 5.405], [-2.147, 3.125, 7.504], [-4.31, 10.569, 7.489], [2.075, 3.071, 7.57], [-0.004, 4.666, 7.602], [-4.332, 4.618, 7.598], [-2.099, 9.098, 7.659], [0.003, 0.276, 9.148], [0.148, 6.32, 9.69], [-4.358, 6.339, 9.603], [-2.051, 1.687, 9.63], [-6.575, 7.753, 9.802], [-2.105, 7.678, 9.93], [-4.551, 10.028, 12.28], [-4.907, 5.594, 12.276], [1.069, 5.753, 12.387], [-2.209, 3.663, 12.531], [-2.242, 8.328, 12.631], [-7.22, 7.384, 12.648], [-4.696, 7.792, 13.78], [-2.546, 10.85, 13.782], [1.76, 3.384, 13.788], [-4.618, 3.295, 13.766], [3.926, 6.218, 13.835], [-2.628, 6.139, 13.802], [1.766, 7.706, 13.828], [-0.462, 4.708, 13.929], [-2.519, 8.54, 14.997], [-6.886, 7.058, 15.018], [-0.443, 7.064, 14.974], [-0.35, 2.388, 14.98], [1.751, 5.53, 15.046], [-2.553, 3.924, 15.075], [-4.707, 10.07, 15.105], [-4.728, 5.508, 15.12], [-2.557, 10.85, 16.288], [-4.713, 7.793, 16.292], [1.751, 3.21, 16.304], [-0.387, 9.306, 16.291], [3.931, 6.269, 16.317], [-2.535, 6.255, 16.299], [1.768, 7.785, 16.311], [-0.402, 4.729, 16.348], [-2.55, 3.96, 17.542], [1.765, 5.499, 17.527], [-6.88, 7.033, 17.524], [-2.551, 8.553, 17.507], [-0.39, 7.026, 17.508], [-0.394, 2.44, 17.525], [-4.723, 10.084, 17.579], [-4.716, 5.492, 17.568], [-2.549, 6.265, 18.787], [1.773, 7.788, 18.803], [1.765, 3.207, 18.814], [-2.561, 10.848, 18.797], [-0.385, 4.733, 18.814], [3.929, 6.265, 18.815], [-4.72, 7.793, 18.796], [-0.396, 9.313, 18.788], [-4.72, 5.502, 20.034], [-0.388, 7.023, 20.016], [-0.398, 2.444, 20.045], [-4.716, 10.082, 20.062], [-2.559, 8.555, 20.033], [-2.553, 3.972, 20.045], [1.773, 5.493, 20.075], [-6.881, 7.03, 20.065], [-4.729, 7.789, 21.297], [-0.396, 9.318, 21.276], [-0.382, 4.737, 21.299], [3.931, 6.264, 21.333], [-2.554, 6.265, 21.28], [1.769, 7.79, 21.292], [1.766, 3.203, 21.333], [-2.557, 10.852, 21.296], [-6.882, 7.022, 22.603], [-2.561, 8.558, 22.543], [-2.552, 3.97, 22.551], [1.772, 5.501, 22.608], [-4.721, 10.1, 22.581], [-4.724, 5.498, 22.516], [-0.39, 7.029, 22.505], [-0.388, 2.422, 22.566]]}}], "notes_on_the_results": {"notes": ["in cell 2 the two interfaces together are rich in the semiconductor's anions, as the search could choose among a face's endings and add atoms; a real contact with fewer to draw on could have another barrier", "the search could add or remove atoms at the chemical potentials given, as if from a reservoir, and the interface energy includes what that gained; had the two crystals been their only source, with pure elements left over, the same cells would give 1.58 J/m², or less if those elements reacted in turn", "the calculated gap is 0.2 to 0.4 eV narrower than the measured one"]}, "run_times": ["structure search with the learned potential PET-MAD, 5 runs (158 to 244 atoms): 856 to 1,391 s each on 16 vCPUs (AMD EPYC, Intel Xeon).", "r²SCAN relaxation in our DFT code, 3 runs (158 to 175 atoms): 209 to 308 s each on 16 vCPUs (AMD EPYC).", "r²SCAN single point in our DFT code (168 atoms): 786 s on 60 vCPUs (AMD EPYC).", "r²SCAN single point in our DFT code, 3 runs (158 to 223 atoms): 292 to 457 s each on 60 vCPUs (AMD EPYC, Intel Xeon).", "r²SCAN relaxation in our DFT code (223 atoms): 343 s on 60 vCPUs (AMD EPYC)."]}